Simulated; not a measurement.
{"material": "Nb₃Se₄ on Si(110)", "family": "metallic compounds on silicon and germanium", "design": {"semiconductor": "Si", "face": "(110)", "contact": "Nb3Se4"}, "name": "Nb₃Se₄ on Si(110)", "semiconductor": "Si", "semiconductor_face": "(110)", "contact": "Nb3Se4", "contact_structure": "relaxed from COD 1528080", "contact_space_group": "P6_3/m", "spin": "none, so any magnetic order is left out", "terminating_element": null, "segregated_element": null, "method": "Periodic cells of alternating semiconductor and contact, each with two interfaces and its own orientation of the contact, which takes the strain. The learned potential PET-MAD chose each cell's endings and arrangement. Our DFT code then relaxed all but the semiconductor's middle in r²SCAN (PAW, 480 eV). A barrier joins r²SCAN's Fermi level to the bulk's HSE06 band edges through the electrostatic potential in that middle, with spin–orbit coupling in the valence edge. It and the interface energy are means of the cell's two interfaces. The interface energy is against the bulk semiconductor and the strained contact, whose strain energy is the learned potential's, at the chemical potentials given, which are in the middle of any range that is left free, and against the pure element for any added atoms. That with no reservoir has each cell at the potentials that favour it least, of those that the two crystals allow. A relaxation has settled once its forces are under 0.12 eV/Å and the next step promises under 0.03 eV, or once they are under 0.35 eV/Å and two steps have gained under 0.03 eV.", "check_against_measurements": {"summary": "This method failed its comparison with measurements on such contacts. Against published barriers of 12 compound contacts on Si and Ge, half of them sputtered nitrides and most with one reading, it was 0.30 eV off (root mean square). The difference between two contacts was 0.36 eV off, which is worse than the 0.26 eV of predicting none, and had the right sign in only 7 of 18 pairs that differ by 0.2 eV or more. Three of the nitrides, including the worst miss, had an amorphous layer at the interface, which the calculation lacks, but it fails without them too. SiGe and interface energies are unchecked. So these values are this method's, and aren't known to be a real contact's.", "properties": {}}, "notes": ["every interface is clean and at 0 K; the search lets the outer 3 to 4 Å of each crystal mix, which for a reactive metal can take up most or all of the contact, as that may be only 11 Å thick", "the search is short and can miss the lowest arrangement, and the barriers have no image lowering or band bending", "the k-mesh is shifted to leave out the zone's centre, so states at a band's very edge aren't sampled; a negative barrier means that the Fermi level lies in the band, and its size is rough", "VASP supplied the band edges' small steps from the k-mesh to the true extrema, and the spin–orbit shift"], "caution": "Some of these results are doubtful; see the notes after them.", "electron_barrier_eV": 0.07, "hole_barrier_eV": 1.05, "hse06_band_gap_eV": 1.12, "interface_energy_J_per_m2": 0.92, "interface_energy_with_no_reservoir_J_per_m2": 2.15, "values_are": "means over the cells", "cells_without_a_result": 0, "barrier_standard_error_eV": 0.14, "barrier_standard_error_is": "from the 0.14 eV by which such a contact's cells usually scatter", "chemical_potentials_against_the_elements_eV": {"Si": 0.0, "Nb": -1.2, "Se": -0.9}, "cells": [{"contact_face": "(10-10)", "contact_strains_percent": [-4.2, -6.9], "area_angstrom2": 62.8, "formula": "Nb16Se32Si85", "electron_barrier_eV": 0.07, "hole_barrier_eV": 1.05, "interface_energy_J_per_m2": 0.92, "k_mesh": [4, 4, 1], "largest_force_eV_per_angstrom": 0.098, "relaxation_settled": true, "thickest_mixed_layer_angstrom": 2.0, "contact_atoms": 48, "contact_atoms_over_3.6_angstrom_from_the_semiconductors": 35, "structure_from_the_learned_potential": {"lattice_angstrom": [[3.846, 5.44, 0.0], [-7.693, 5.44, 0.0], [-2.743, 4.086, 44.31]], "species": ["Se", "Se", "Nb", "Nb", "Se", "Se", "Se", "Se", "Se", "Si", "Si", "Si", "Si", "Si", "Se", "Si", "Si", "Si", "Si", "Si", "Si", "Si", "Si", "Si", "Si", "Si", "Si", "Si", "Si", "Si", "Si", "Si", "Si", "Si", "Si", "Si", "Si", "Si", "Si", "Si", "Si", "Si", "Si", "Si", "Si", "Si", "Si", "Si", "Si", "Si", "Si", "Si", "Si", "Si", "Si", "Si", "Si", "Si", "Si", "Si", "Si", "Si", "Si", "Si", "Si", "Si", "Si", "Si", "Si", "Si", "Si", "Si", "Si", "Si", "Si", "Si", "Si", "Si", "Si", "Si", "Si", "Si", "Si", "Si", "Si", "Si", "Si", "Si", "Si", "Si", "Si", "Si", "Si", "Si", "Se", "Se", "Si", "Se", "Se", "Se", "Se", "Nb", "Nb", "Se", "Se", "Se", "Se", "Nb", "Nb", "Se", "Se", "Se", "Se", "Se", "Se", "Nb", "Nb", "Nb", "Nb", "Nb", "Nb", "Nb", "Nb", "Se", "Se", "Se", "Se", "Se", "Se", "Nb", "Nb", "Se", "Se"], "cartesian_positions_angstrom": [[-0.574, 7.344, -18.033], [-2.479, 4.626, -17.933], [-0.405, 3.038, -17.491], [1.538, 5.94, -17.416], [-5.671, 6.926, -16.963], [-3.978, 10.198, -15.849], [-2.284, 2.402, -15.552], [0.425, 4.448, -15.453], [-2.307, 7.495, -15.366], [-4.609, 7.974, -15.355], [0.067, 0.152, -13.65], [-1.907, 1.416, -13.512], [-5.637, 6.938, -13.467], [0.044, 5.449, -13.429], [-3.893, 5.237, -13.372], [-1.956, 6.654, -13.339], [-3.812, 9.61, -11.675], [-1.893, 2.738, -11.566], [0.039, 4.066, -11.542], [-1.992, 8.13, -11.511], [-5.699, 8.202, -11.508], [-3.876, 3.985, -11.386], [-7.664, 5.468, -9.682], [-1.91, 1.366, -9.642], [0.014, 5.445, -9.626], [-5.746, 6.83, -9.598], [-1.93, 6.782, -9.586], [-3.858, 5.44, -9.549], [-3.833, 9.537, -7.735], [-1.91, 2.717, -7.703], [0.006, 4.087, -7.697], [-1.929, 8.156, -7.677], [1.935, 2.743, -7.683], [-3.844, 4.056, -7.66], [-1.925, 6.794, -5.761], [-5.764, 6.805, -5.771], [-1.914, 1.359, -5.776], [-3.848, 5.44, -5.76], [0.008, 0.001, -5.787], [0.003, 5.444, -5.772], [-3.846, 4.08, -3.846], [-3.846, 9.519, -3.846], [0.0, 4.08, -3.846], [-1.923, 8.159, -3.846], [1.923, 2.72, -3.846], [-1.923, 2.72, -3.846], [-1.923, 6.8, -1.923], [-5.77, 6.8, -1.923], [-1.923, 1.36, -1.923], [-3.846, 5.44, -1.923], [0.0, 0.0, -1.923], [0.0, 5.44, -1.923], [-3.846, 4.08, 0.0], [-3.846, 9.519, 0.0], [0.0, 4.08, 0.0], [-1.923, 8.159, 0.0], [1.923, 2.72, 0.0], [-1.923, 2.72, 0.0], [-1.923, 6.8, 1.923], [-5.77, 6.8, 1.923], [-1.923, 1.36, 1.923], [-3.846, 5.44, 1.923], [0.0, 0.0, 1.923], [0.0, 5.44, 1.923], [-3.846, 4.08, 3.846], [-3.846, 9.519, 3.846], [0.0, 4.08, 3.846], [-1.923, 8.159, 3.846], [1.923, 2.72, 3.846], [-1.923, 2.72, 3.846], [-1.92, 6.794, 5.748], [-5.771, 6.785, 5.76], [-1.936, 1.364, 5.79], [-3.842, 5.435, 5.786], [-0.013, 0.008, 5.76], [-0.005, 5.432, 5.773], [-1.919, 8.176, 7.638], [-3.858, 9.507, 7.659], [1.917, 2.718, 7.665], [-0.013, 4.052, 7.687], [-3.846, 4.093, 7.738], [-1.944, 2.705, 7.744], [-1.905, 6.811, 9.524], [-5.771, 6.782, 9.566], [3.816, 5.427, 9.571], [-0.011, 5.421, 9.596], [-3.833, 5.462, 9.69], [1.896, 6.778, 9.695], [-1.814, 8.141, 11.426], [-0.128, 3.995, 11.459], [-3.472, 9.764, 11.593], [-2.034, 2.742, 11.607], [1.5, 2.337, 11.642], [-3.827, 4.138, 11.66], [-6.698, 6.009, 12.982], [-4.838, 8.803, 13.135], [-1.953, 6.745, 13.286], [-0.178, 5.195, 13.507], [-3.616, 5.221, 13.769], [-1.732, 2.09, 13.802], [-1.629, 8.196, 14.896], [-1.409, 3.897, 15.617], [0.554, 6.729, 15.734], [0.729, 2.481, 16.062], [2.659, 5.164, 16.135], [-3.314, 3.328, 17.267], [-1.406, 5.95, 17.255], [-1.23, 1.817, 17.575], [0.682, 4.513, 17.582], [-7.096, 5.952, 19.255], [-5.179, 8.671, 19.256], [1.174, 6.226, 19.604], [-0.746, 3.493, 19.617], [-1.891, 8.386, 19.808], [-3.821, 5.674, 19.815], [-3.271, 3.252, 20.21], [-1.351, 5.958, 20.205], [-3.748, 9.7, 21.143], [-5.674, 6.984, 21.148], [-0.733, 1.444, 21.312], [1.188, 4.173, 21.31], [-1.203, 7.91, 22.31], [-3.134, 5.175, 22.307], [-2.574, 2.747, 22.685], [-0.659, 5.477, 22.693], [-5.67, 4.939, 22.863], [-3.733, 7.652, 22.854], [2.616, 5.193, 23.197], [0.693, 2.487, 23.199], [-3.284, 9.337, 24.879], [-5.163, 6.657, 24.867], [-1.206, 7.948, 25.271], [-3.137, 5.112, 25.237]]}, "structure_relaxed_in_r2scan": {"lattice_angstrom": [[3.846, 5.44, 0.0], [-7.693, 5.44, 0.0], [-2.795, 4.126, 44.348]], "species": ["Se", "Se", "Nb", "Nb", "Se", "Se", "Se", "Se", "Se", "Si", "Si", "Si", "Si", "Si", "Se", "Si", "Si", "Si", "Si", "Si", "Si", "Si", "Si", "Si", "Si", "Si", "Si", "Si", "Si", "Si", "Si", "Si", "Si", "Si", "Si", "Si", "Si", "Si", "Si", "Si", "Si", "Si", "Si", "Si", "Si", "Si", "Si", "Si", "Si", "Si", "Si", "Si", "Si", "Si", "Si", "Si", "Si", "Si", "Si", "Si", "Si", "Si", "Si", "Si", "Si", "Si", "Si", "Si", "Si", "Si", "Si", "Si", "Si", "Si", "Si", "Si", "Si", "Si", "Si", "Si", "Si", "Si", "Si", "Si", "Si", "Si", "Si", "Si", "Si", "Si", "Si", "Si", "Si", "Si", "Se", "Se", "Si", "Se", "Se", "Se", "Se", "Nb", "Nb", "Se", "Se", "Se", "Se", "Nb", "Nb", "Se", "Se", "Se", "Se", "Se", "Se", "Nb", "Nb", "Nb", "Nb", "Nb", "Nb", "Nb", "Nb", "Se", "Se", "Se", "Se", "Se", "Se", "Nb", "Nb", "Se", "Se"], "cartesian_positions_angstrom": [[-0.558, 7.333, -18.028], [-2.464, 4.603, -17.922], [-0.414, 3.047, -17.504], [1.523, 5.937, -17.408], [-5.7, 6.923, -16.914], [-3.96, 10.2, -15.854], [-2.283, 2.411, -15.523], [0.456, 4.412, -15.394], [-2.318, 7.442, -15.376], [-4.606, 7.981, -15.336], [0.064, 0.15, -13.664], [-1.912, 1.413, -13.516], [-5.643, 6.947, -13.48], [0.029, 5.452, -13.428], [-3.897, 5.222, -13.38], [-1.979, 6.652, -13.331], [-3.819, 9.608, -11.683], [-1.899, 2.733, -11.569], [0.024, 4.071, -11.543], [-1.999, 8.129, -11.508], [-5.716, 8.206, -11.514], [-3.88, 3.98, -11.389], [-7.671, 5.472, -9.695], [-1.914, 1.372, -9.644], [0.01, 5.447, -9.633], [-5.749, 6.836, -9.606], [-1.933, 6.781, -9.585], [-3.865, 5.434, -9.554], [-3.834, 9.546, -7.74], [-1.91, 2.718, -7.704], [0.005, 4.096, -7.699], [-1.933, 8.155, -7.678], [1.934, 2.744, -7.687], [-3.846, 4.059, -7.66], [-1.925, 6.796, -5.761], [-5.765, 6.811, -5.772], [-1.916, 1.363, -5.776], [-3.849, 5.441, -5.757], [0.007, 0.003, -5.786], [0.004, 5.444, -5.77], [-3.846, 4.08, -3.846], [-3.846, 9.519, -3.846], [0.0, 4.08, -3.846], [-1.923, 8.159, -3.846], [1.923, 2.72, -3.846], [-1.923, 2.72, -3.846], [-1.923, 6.8, -1.923], [-5.77, 6.8, -1.923], [-1.923, 1.36, -1.923], [-3.846, 5.44, -1.923], [0.0, 0.0, -1.923], [0.0, 5.44, -1.923], [-3.846, 4.08, 0.0], [-3.846, 9.519, 0.0], [0.0, 4.08, 0.0], [-1.923, 8.159, 0.0], [1.923, 2.72, 0.0], [-1.923, 2.72, 0.0], [-1.923, 6.8, 1.923], [-5.77, 6.8, 1.923], [-1.923, 1.36, 1.923], [-3.846, 5.44, 1.923], [0.0, 0.0, 1.923], [0.0, 5.44, 1.923], [-3.846, 4.08, 3.846], [-3.846, 9.519, 3.846], [0.0, 4.08, 3.846], [-1.923, 8.159, 3.846], [1.923, 2.72, 3.846], [-1.923, 2.72, 3.846], [-1.922, 6.797, 5.748], [-5.768, 6.785, 5.758], [-1.935, 1.365, 5.79], [-3.841, 5.428, 5.791], [-0.012, 0.004, 5.76], [-0.006, 5.43, 5.77], [-1.922, 8.171, 7.641], [-3.861, 9.506, 7.66], [1.916, 2.712, 7.663], [-0.01, 4.052, 7.683], [-3.841, 4.086, 7.746], [-1.939, 2.698, 7.75], [-1.905, 6.807, 9.522], [-5.761, 6.774, 9.56], [3.812, 5.421, 9.573], [-0.008, 5.425, 9.58], [-3.83, 5.453, 9.69], [1.897, 6.777, 9.699], [-1.832, 8.129, 11.43], [-0.12, 3.99, 11.424], [-3.488, 9.748, 11.591], [-2.037, 2.753, 11.605], [1.51, 2.338, 11.618], [-3.844, 4.138, 11.675], [-6.7, 6.007, 12.946], [-4.847, 8.788, 13.133], [-1.942, 6.732, 13.278], [-0.15, 5.205, 13.464], [-3.615, 5.218, 13.775], [-1.707, 2.085, 13.777], [-1.628, 8.193, 14.874], [-1.346, 3.919, 15.618], [0.568, 6.716, 15.743], [0.757, 2.487, 16.048], [2.675, 5.182, 16.106], [-3.275, 3.32, 17.254], [-1.381, 5.973, 17.272], [-1.196, 1.808, 17.587], [0.716, 4.51, 17.599], [-7.11, 5.968, 19.283], [-5.186, 8.682, 19.282], [1.172, 6.24, 19.619], [-0.754, 3.511, 19.63], [-1.888, 8.398, 19.802], [-3.814, 5.681, 19.819], [-3.271, 3.26, 20.218], [-1.351, 5.975, 20.212], [-3.736, 9.704, 21.164], [-5.662, 6.982, 21.167], [-0.748, 1.462, 21.328], [1.179, 4.192, 21.316], [-1.203, 7.91, 22.302], [-3.132, 5.185, 22.304], [-2.588, 2.763, 22.71], [-0.666, 5.489, 22.721], [-5.658, 4.935, 22.879], [-3.726, 7.654, 22.867], [2.624, 5.199, 23.205], [0.704, 2.494, 23.2], [-3.311, 9.355, 24.899], [-5.191, 6.69, 24.876], [-1.228, 7.954, 25.314], [-3.165, 5.147, 25.28]]}}], "notes_on_the_results": {"notes": ["at electron barriers under 0.11 eV the Fermi level is inside r²SCAN's own conduction band, whose electrons may hold the barrier up", "in its cell the two crystals have mixed, so the interface isn't abrupt: the barrier there is that of the mixed layer found, and not of the contact's own crystal and face, and the interface energy includes the heat of that reaction, as far as this thin cell and short search let it go", "the search could add or remove atoms at the chemical potentials given, as if from a reservoir, and the interface energy includes what that gained; had the two crystals been their only source, with pure elements left over, the same cells would give 2.15 J/m², or less if those elements reacted in turn"]}, "run_times": ["structure search with the learned potential PET-MAD (133 atoms): 934 s on 16 vCPUs (AMD EPYC).", "r²SCAN relaxation in our DFT code (133 atoms): 264 s on 16 vCPUs (Intel Xeon).", "r²SCAN single point in our DFT code (133 atoms): 746 s on 16 vCPUs (AMD EPYC)."]}